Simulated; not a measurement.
{"formula": "ZrRhPtIn", "space_group": "I-4m2", "property": "relaxed structure and formation energy", "method": {"name": "r²SCAN", "program": "dft", "known_error": "On alloys and other crystals with few anions or none in our tests, it missed measured formation enthalpies by 0.05 eV per atom and volumes by 1.5% on average. Its competing phases and elements may have used any of our builds. Put on one zero, their energies agreed within 0.13 meV per atom in nine of ten, but about one magnetic run in fifty ended in another state."}, "notes": ["A learned potential took the relaxation's first steps, and DFT finished it. No distortion of lower symmetry was looked for, except any that an order of spins or orbitals brings, so the crystal may be unstable against one.", "The values with spin–orbit coupling rest on a further run, with no atom moved. All the others leave it out.", "The hull is built from a list of measured and predicted phases of these elements, in the same method. Most of those were relaxed by a learned potential and then loosely by DFT, which in a few left the potential's cell as it was.", "In our tests the cohesive energies of 22 transition metals missed by 0.4 eV per atom on average, and a compound carries its elements' errors in proportion.", "The states at the Fermi level are averaged over about 0.1 eV.", "The formation energy is relative to ω-Zr (lower in r²SCAN than its usual form), fcc Rh, fcc Pt and tetragonal In.", "Our list of phases has no other structure of this formula, so none was compared."], "values": {"formation_energy_eV_per_atom": -0.871, "energy_above_hull_meV_per_atom": 38, "cohesive_energy_eV_per_atom": 5.67, "band_gap_eV": 0.0, "states_at_fermi_level_per_eV_per_atom": 0.17, "unenhanced_sommerfeld_coefficient_mJ_per_K2_per_mol_of_atoms": 0.41, "density_g_per_cm3": 12.11, "volume_Å3_per_atom": 17.28, "magnetic_order": "none", "formation_energy_with_spin_orbit_eV_per_atom": -0.861, "band_gap_with_spin_orbit_eV": 0.0, "states_at_fermi_level_with_spin_orbit_per_eV_per_atom": 0.17, "dimensions_of_bonding": 3, "is_polar": false, "nearest_neighbours_Å": {"Rh–In": 2.86, "Zr–Pt": 2.86, "Zr–Rh": 2.86}, "neighbours": {"Zr": "4 Rh at 2.86 Å, 4 Pt at 2.86 Å and 4 In at 3.01 Å [cuboctahedron]", "Rh": "4 Zr at 2.86 Å, 4 In at 2.86 Å and 4 Pt at 3.01 Å [cuboctahedron]", "Pt": "4 Zr at 2.86 Å, 4 In at 2.86 Å and 4 Rh at 3.01 Å [cuboctahedron]", "In": "4 Rh at 2.86 Å, 4 Pt at 2.86 Å and 4 Zr at 3.01 Å [cuboctahedron]"}, "lowest_mixture_of_other_formulas": [{"formula": "Rh2ZrIn", "space_group": "I4/mmm", "share_of_atoms": 0.5, "formation_energy_eV_per_atom": -0.85, "structure_is_from": "OQMD"}, {"formula": "Zr2Pt2In", "space_group": "P4_2/mnm", "share_of_atoms": 0.208, "formation_energy_eV_per_atom": -1.063, "structure_is_from": "our own calculations"}, {"formula": "ZrPt3", "space_group": "P6_3/mmc", "share_of_atoms": 0.167, "formation_energy_eV_per_atom": -1.119, "structure_is_from": "the Materials Project"}, {"formula": "PtIn2", "space_group": "Fm-3m", "share_of_atoms": 0.125, "formation_energy_eV_per_atom": -0.608, "structure_is_from": "the Materials Project"}], "energy_above_that_mixture_meV_per_atom": 38}, "structure": {"cell": {"a": 4.252, "c": 7.645}, "sites": [["Zr", "2a", 0, 0, 0], ["Rh", "2c", 0, 0.5, 0.25], ["Pt", "2d", 0, 0.5, 0.75], ["In", "2b", 0, 0, 0.5]], "relaxed_in": "r²SCAN", "before_relaxation": {"source": "a calculated one from the Alexandria database", "space_group": "I-4m2", "cell": {"a": 4.278, "c": 7.718}, "sites": [["Zr", "2a", 0, 0, 0], ["Rh", "2c", 0, 0.5, 0.25], ["Pt", "2d", 0, 0.5, 0.75], ["In", "2b", 0, 0, 0.5]]}}, "notes_on_the_results": {"notes": ["No lower state came from starting with parallel or opposed spins.", "It has no gap, as the valence and conduction bands overlap, by at least 0.62 eV.", "With spin–orbit coupling it has no gap, as the valence and conduction bands overlap by at least 0.49 eV. Without it there is none, as they overlap by at least 0.62 eV. The two overlaps come from different k-points, so a change in them needn't all be the coupling's."]}, "run_times": {"relaxation_and_ground_state": ["The learned potential PET-MAD, first guess at the structure, which DFT may not use (4 atoms): 10 s on 4 vCPUs (AMD EPYC).", "r²SCAN single point, 8 runs: from 7 s (4 atoms, 432 k-points, light settings) to 19 s (8 atoms, 216 k-points, spin-polarised, light settings) on 4 vCPUs (AMD EPYC), summing to 83 s.", "r²SCAN single point (8 atoms, 300 k-points, spin-polarised, light settings): 13 s on 16 vCPUs (AMD EPYC).", "r²SCAN relaxation (4 atoms, 600 k-points, 7 steps): 17 s on 4 vCPUs (AMD EPYC).", "r²SCAN relaxation (4 atoms, 3,456 k-points, 5 steps): 17 s on 16 vCPUs (AMD EPYC).", "r²SCAN single point with band energies, 3 runs (4 atoms, 9×9×9 k-mesh): from 9 s (bands at 42 k-points) to 14 s (bands at 301 k-points) on 4 vCPUs (AMD EPYC), summing to 34 s.", "r²SCAN single point with band energies (4 atoms, 9×9×9 k-mesh, bands at 917 k-points): 11 s on 16 vCPUs (AMD EPYC).", "r²SCAN single point with density of states (4 atoms, 2,025 k-points): 18 s on 4 vCPUs (AMD EPYC).", "r²SCAN+SOC single point with density of states (4 atoms, 2,025 k-points): 25 s on 16 vCPUs (AMD EPYC).", "r²SCAN+SOC single point with band energies (4 atoms, 2,025 k-points, bands at 11 k-points): 15 s on 16 vCPUs (AMD EPYC).", "Together these used 32 vCPU-minutes."]}}